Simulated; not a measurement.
{"material": "β-AlGaO₃/β-Al₁.₅Ga₀.₅O₃ on β-AlGaO₃(−201)", "family": "junctions of β-Ga₂O₃'s alloys", "design": {"substrate": "beta-AlGaO3", "face": "-201", "first": "beta-AlGaO3", "second": "beta-Al1.5Ga0.5O3"}, "junction": "β-AlGaO₃/β-Al₁.₅Ga₀.₅O₃ on β-AlGaO₃(−201)", "structure": "β-gallia", "substrate": "β-AlGaO₃", "face": "(−201)", "method": {"program": "dft", "version": "0.2.0 for most permittivities and relaxations of superlattices", "settings": "PAW at 520 eV. Each layer is relaxed in r²SCAN as a strained bulk crystal. Its band edges are those of a dielectric-dependent hybrid, which is PBE0 with its share of exact exchange set once to the inverse of the layer's electronic permittivity in r²SCAN. r²SCAN adds the shifts from a finer k-mesh and from spin–orbit coupling. The potentials at the atoms of an r²SCAN superlattice line up the two layers, whose middles are held while the interfaces relax, and the barriers are the mean of its two interfaces'."}, "check_against_measurements": {"summary": "The barrier for electrons was compared with 10 measured junctions of β-(Al,Ga)₂O₃ on β-Ga₂O₃ (Bhuiyan et al., 2020, 2021 and 2023; Wakabayashi et al., 2018), each a valence offset from photoemission plus measured gaps, with up to 52% Al, which was rounded to eighths. Its mean error was 0.07 eV in a value and 0.12 eV in a change between two junctions, but nine of the ten come from one laboratory and are uncertain by 0.15 to 0.2 eV, and four are on (100), which isn't offered here since its calculated value depends by up to 0.2 eV on where the alloy's cell is cut. The barrier for holes, on which the type of alignment rests, failed its check, and the face's effect, alloys with In or more Al, other substrates and the gaps are unchecked.", "properties": {"barrier for electrons": {"bar": "met", "least_change_taken_as_resolved": "0.2 eV"}}, "failed": {"barrier for holes": "an error in a change of 0.133 eV, against a bar of 0.06 and 0.125 for predicting no change"}}, "warnings": "An alloy is one small ordered cell, the interfaces are undoped, and the atoms don't vibrate. Whether a layer could be grown, or would relax its strain, separate or take another structure, is untested.", "definitions": "The barrier for electrons is the second layer's conduction edge less the first's, and that for holes is the first's valence edge less the second's. Of the four methods, the last is the result, and the only one that the check against measurements speaks of. The substrate only sets the lattice in the plane. Strain is positive under tension, against a lattice that in an alloy is interpolated linearly between calculated ones.", "barriers_from_the_first_layer_into_the_second_eV": {"r²SCAN": {"electrons": 0.366, "holes": 0.046}, "HSE06": {"electrons": 0.333, "holes": 0.072}, "dielectric-dependent hybrid": {"electrons": 0.396, "holes": 0.202}, "that hybrid with spin–orbit coupling": {"electrons": 0.396, "holes": 0.203}}, "calculated_alignment": "straddling (type I)", "layers": [{"material": "β-AlGaO₃", "is_an_ordered_model_of_an_alloy": true, "strains_along_the_cell_vectors_in_the_plane_percent": [0.0, 0.0], "principal_strains_in_the_plane_percent": [0.0, 0.0], "strain_along_the_growth_percent": -0.14, "mean_bonds_A": {"Al–O": 1.932, "Ga–O in tetrahedra": 1.842}, "electronic_permittivity_r2scan": 3.34, "share_of_exact_exchange": 0.299, "orbitals_of_the_edges_r2scan": {"valence": {"O 2p": 0.981, "Ga 4p": 0.007}, "conduction": {"O 2s": 0.309, "O 2p": 0.058, "Al 3s": 0.198, "Ga 4s": 0.426, "Ga 4p": 0.007}}, "gap_eV": {"r²SCAN": 3.95, "HSE06": 5.083, "dielectric-dependent hybrid": 6.335, "that hybrid with spin–orbit coupling": 6.335}, "structure_before_relaxing_A": {"symbols": ["O", "O", "O", "O", "O", "O", "O", "O", "O", "O", "O", "O", "Al", "Al", "Al", "Al", "Ga", "Ga", "Ga", "Ga"], "cell": [[14.462054, 0.0, 0.0], [0.0, 2.974, 0.0], [3.370981, 0.0, 4.613706]], "positions": [[3.233438, 0.0, 1.001174], [10.464465, 1.487, 1.001174], [12.817431, 0.0, 1.015015], [5.586404, 1.487, 1.015015], [8.066489, 0.0, 1.222632], [15.297516, 1.487, 1.222632], [9.766546, 0.0, 3.391074], [2.535519, 1.487, 3.391074], [5.015604, 0.0, 3.598691], [12.246631, 1.487, 3.598691], [14.599597, 0.0, 3.612532], [7.36857, 1.487, 3.612532], [4.937324, 0.0, 0.027682], [12.168351, 1.487, 0.027682], [12.895711, 0.0, 4.586024], [5.664684, 1.487, 4.586024], [14.458297, 0.0, 1.776277], [7.22727, 1.487, 1.776277], [3.374738, 0.0, 2.837429], [10.605765, 1.487, 2.837429]]}, "structure_after_relaxing_A": {"symbols": ["O", "O", "O", "O", "O", "O", "O", "O", "O", "O", "O", "O", "Al", "Al", "Al", "Al", "Ga", "Ga", "Ga", "Ga"], "cell": [[14.462054, 0.0, 0.0], [0.0, 2.974, 0.0], [3.391193, 0.0, 4.607455]], "positions": [[3.250216, -0.0, 0.974133], [10.481243, 1.487, 0.974133], [12.80004, -0.0, 0.975283], [5.569013, 1.487, 0.975283], [8.118379, -0.0, 1.18213], [15.349406, 1.487, 1.18213], [9.734869, 0.0, 3.425325], [2.503841, 1.487, 3.425325], [5.053207, -0.0, 3.632172], [12.284234, 1.487, 3.632172], [14.603032, -0.0, 3.633322], [7.372004, 1.487, 3.633322], [4.919969, -0.0, 0.009762], [12.150996, 1.487, 0.009762], [12.933278, -0.0, 4.597693], [5.702251, 1.487, 4.597693], [14.450998, -0.0, 1.769082], [7.21997, 1.487, 1.769082], [3.40225, -0.0, 2.838372], [10.633277, 1.487, 2.838372]]}}, {"material": "β-Al₁.₅Ga₀.₅O₃", "is_an_ordered_model_of_an_alloy": true, "strains_along_the_cell_vectors_in_the_plane_percent": [0.96, 1.09], "principal_strains_in_the_plane_percent": [0.96, 1.09], "strain_along_the_growth_percent": -0.7, "mean_bonds_A": {"Al–O": 1.94, "Al–O in tetrahedra": 1.777, "Ga–O in tetrahedra": 1.843}, "electronic_permittivity_r2scan": 3.17, "share_of_exact_exchange": 0.316, "orbitals_of_the_edges_r2scan": {"valence": {"O 2p": 0.978, "Al 3p": 0.011}, "conduction": {"O 2s": 0.301, "O 2p": 0.082, "Al 3s": 0.267, "Al 3p": 0.015, "Ga 4s": 0.334}}, "gap_eV": {"r²SCAN": 4.362, "HSE06": 5.488, "dielectric-dependent hybrid": 6.933, "that hybrid with spin–orbit coupling": 6.933}, "structure_before_relaxing_A": {"symbols": ["O", "O", "O", "O", "O", "O", "O", "O", "O", "O", "O", "O", "Al", "Al", "Al", "Al", "Al", "Ga", "Al", "Ga"], "cell": [[14.462054, 0.0, 0.0], [0.0, 2.974, 0.0], [3.323559, 0.0, 4.547471]], "positions": [[3.223148, 0.0, 0.986801], [10.454175, 1.487, 0.986801], [12.806998, 0.0, 1.000444], [5.575971, 1.487, 1.000444], [8.053922, 0.0, 1.20508], [15.284949, 1.487, 1.20508], [9.731691, 0.0, 3.342391], [2.500664, 1.487, 3.342391], [4.978615, 0.0, 3.547027], [12.209642, 1.487, 3.547027], [14.562466, 0.0, 3.56067], [7.331439, 1.487, 3.56067], [4.93704, 0.0, 0.027285], [12.168067, 1.487, 0.027285], [12.848574, 0.0, 4.520186], [5.617547, 1.487, 4.520186], [14.44004, 0.0, 1.750776], [7.209013, 1.487, 1.750776], [3.345574, 0.0, 2.796695], [10.576601, 1.487, 2.796695]]}, "structure_after_relaxing_A": {"symbols": ["O", "O", "O", "O", "O", "O", "O", "O", "O", "O", "O", "O", "Al", "Al", "Al", "Al", "Al", "Ga", "Al", "Ga"], "cell": [[14.462054, 0.0, 0.0], [0.0, 2.974, 0.0], [3.376314, 0.0, 4.543312]], "positions": [[3.223745, -0.0, 1.021505], [10.521004, 1.487, 0.945272], [12.887412, 0.0, 0.930351], [5.553717, 1.487, 0.982114], [8.133457, 0.0, 1.15458], [15.278502, 1.487, 1.217307], [9.704912, -0.0, 3.388732], [2.559867, 1.487, 3.326004], [4.950956, -0.0, 3.612961], [12.284652, 1.487, 3.561198], [14.614623, 0.0, 3.521807], [7.317365, 1.487, 3.59804], [4.88246, -0.0, 0.032642], [12.204514, 1.487, -0.01838], [12.955909, 0.0, 4.51067], [5.633855, 1.487, 4.561692], [14.465487, 0.0, 1.725379], [7.223727, 1.487, 1.731551], [3.372882, -0.0, 2.817933], [10.614642, 1.487, 2.81176]]}}], "superlattice": {"thicknesses_A": {"β-Al₁.₅Ga₀.₅O₃": 13.6, "β-AlGaO₃": 13.8}, "atoms_held": [1, 4, 7, 10, 13, 16, 19, 22, 25, 28, 31, 34, 37, 40, 43, 46, 49, 52, 55, 58, 61, 64, 67, 70, 73, 76, 79, 82, 85, 88, 91, 94, 97, 100, 103, 106, 109, 112, 115, 118], "structure_before_relaxing_A": {"symbols": ["O", "O", "O", "O", "O", "O", "O", "O", "O", "O", "O", "O", "O", "O", "O", "O", "O", "O", "O", "O", "O", "O", "O", "O", "O", "O", "O", "O", "O", "O", "O", "O", "O", "O", "O", "O", "Al", "Al", "Al", "Al", "Al", "Al", "Al", "Al", "Al", "Al", "Al", "Al", "Al", "Al", "Al", "Ga", "Ga", "Ga", "Al", "Al", "Al", "Ga", "Ga", "Ga", "O", "O", "O", "O", "O", "O", "O", "O", "O", "O", "O", "O", "O", "O", "O", "O", "O", "O", "O", "O", "O", "O", "O", "O", "O", "O", "O", "O", "O", "O", "O", "O", "O", "O", "O", "O", "Al", "Al", "Al", "Al", "Al", "Al", "Al", "Al", "Al", "Al", "Al", "Al", "Ga", "Ga", "Ga", "Ga", "Ga", "Ga", "Ga", "Ga", "Ga", "Ga", "Ga", "Ga"], "cell": [[14.462054, 0.0, 0.0], [0.0, 2.974, 0.0], [5.840467, 0.0, 27.452301]], "positions": [[3.223745, 0.0, 1.021505], [6.600059, 0.0, 5.564817], [9.976373, 0.0, 10.108129], [10.521004, 1.487, 0.945272], [13.897318, 1.487, 5.488584], [2.811578, 1.487, 10.031896], [12.887412, 0.0, 0.930351], [1.801672, 0.0, 5.473663], [5.177986, 0.0, 10.016975], [5.553717, 1.487, 0.982114], [8.930031, 1.487, 5.525426], [12.306345, 1.487, 10.068738], [8.133457, 0.0, 1.15458], [11.509771, 0.0, 5.697892], [14.886085, 0.0, 10.241204], [0.816448, 1.487, 1.217307], [4.192762, 1.487, 5.760619], [7.569076, 1.487, 10.303931], [9.704912, 0.0, 3.388732], [13.081226, 0.0, 7.932044], [16.45754, 0.0, 12.475356], [2.559867, 1.487, 3.326004], [5.936181, 1.487, 7.869316], [9.312495, 1.487, 12.412628], [4.950956, 0.0, 3.612961], [8.32727, 0.0, 8.156273], [11.703584, 0.0, 12.699585], [12.284652, 1.487, 3.561198], [15.660966, 1.487, 8.10451], [4.575226, 1.487, 12.647822], [14.614623, 0.0, 3.521807], [3.528883, 0.0, 8.065119], [6.905197, 0.0, 12.608431], [7.317365, 1.487, 3.59804], [10.693679, 1.487, 8.141352], [14.069993, 1.487, 12.684664], [4.88246, 0.0, 0.032642], [8.258774, 0.0, 4.575954], [11.635088, 0.0, 9.119266], [18.044981, 1.487, 27.433921], [1.118774, 1.487, 4.524932], [4.495088, 1.487, 9.068244], [12.955909, 0.0, 4.51067], [16.332223, 0.0, 9.053982], [5.246483, 0.0, 13.597294], [5.633855, 1.487, 4.561692], [9.010169, 1.487, 9.105004], [12.386483, 1.487, 13.648316], [14.465487, 0.0, 1.725379], [3.379747, 0.0, 6.268691], [6.756061, 0.0, 10.812003], [7.223727, 1.487, 1.731551], [10.600041, 1.487, 6.274863], [13.976355, 1.487, 10.818175], [3.372882, 0.0, 2.817933], [6.749196, 0.0, 7.361245], [10.12551, 0.0, 11.904557], [10.614642, 1.487, 2.81176], [13.990956, 1.487, 7.355072], [2.905216, 1.487, 11.898384], [13.379158, 0.0, 14.604069], [16.770351, 0.0, 19.211524], [5.69949, 0.0, 23.818979], [6.148131, 1.487, 14.604069], [9.539324, 1.487, 19.211524], [12.930517, 1.487, 23.818979], [8.466928, 0.0, 14.605219], [11.858121, 0.0, 19.212674], [15.249314, 0.0, 23.820129], [15.697955, 1.487, 14.605219], [4.627094, 1.487, 19.212674], [8.018287, 1.487, 23.820129], [3.785267, 0.0, 14.812066], [7.17646, 0.0, 19.419521], [10.567653, 0.0, 24.026976], [11.016294, 1.487, 14.812066], [14.407487, 1.487, 19.419521], [17.79868, 1.487, 24.026976], [5.401757, 0.0, 17.055261], [8.79295, 0.0, 21.662716], [12.184143, 0.0, 26.270171], [12.632783, 1.487, 17.055261], [16.023976, 1.487, 21.662716], [19.415169, 1.487, 26.270171], [15.182149, 0.0, 17.262108], [18.573342, 0.0, 21.869563], [7.502481, 0.0, 26.477018], [7.951122, 1.487, 17.262108], [11.342315, 1.487, 21.869563], [14.733508, 1.487, 26.477018], [10.26992, 0.0, 17.263258], [13.661113, 0.0, 21.870713], [17.052306, 0.0, 26.478168], [17.500946, 1.487, 17.263258], [6.430085, 1.487, 21.870713], [9.821278, 1.487, 26.478168], [15.048911, 0.0, 13.639698], [3.97805, 0.0, 18.247153], [7.369243, 0.0, 22.854608], [7.817884, 1.487, 13.639698], [11.209077, 1.487, 18.247153], [14.60027, 1.487, 22.854608], [8.600166, 0.0, 18.227629], [11.991359, 0.0, 22.835084], [15.382552, 0.0, 27.442539], [15.831193, 1.487, 18.227629], [19.222386, 1.487, 22.835084], [8.151525, 1.487, 27.442539], [10.117886, 0.0, 15.399018], [13.509079, 0.0, 20.006473], [16.900272, 0.0, 24.613928], [17.348912, 1.487, 15.399018], [6.278051, 1.487, 20.006473], [9.669244, 1.487, 24.613928], [13.531192, 0.0, 16.468308], [16.922385, 0.0, 21.075763], [5.851524, 0.0, 25.683218], [6.300165, 1.487, 16.468308], [9.691358, 1.487, 21.075763], [13.082551, 1.487, 25.683218]]}, "structure_after_relaxing_A": {"symbols": ["O", "O", "O", "O", "O", "O", "O", "O", "O", "O", "O", "O", "O", "O", "O", "O", "O", "O", "O", "O", "O", "O", "O", "O", "O", "O", "O", "O", "O", "O", "O", "O", "O", "O", "O", "O", "Al", "Al", "Al", "Al", "Al", "Al", "Al", "Al", "Al", "Al", "Al", "Al", "Al", "Al", "Al", "Ga", "Ga", "Ga", "Al", "Al", "Al", "Ga", "Ga", "Ga", "O", "O", "O", "O", "O", "O", "O", "O", "O", "O", "O", "O", "O", "O", "O", "O", "O", "O", "O", "O", "O", "O", "O", "O", "O", "O", "O", "O", "O", "O", "O", "O", "O", "O", "O", "O", "Al", "Al", "Al", "Al", "Al", "Al", "Al", "Al", "Al", "Al", "Al", "Al", "Ga", "Ga", "Ga", "Ga", "Ga", "Ga", "Ga", "Ga", "Ga", "Ga", "Ga", "Ga"], "cell": [[14.462054, 0.0, 0.0], [0.0, 2.974, 0.0], [5.840467, 0.0, 27.452301]], "positions": [[3.237936, 0.0, 1.018791], [6.600059, 0.0, 5.564817], [9.973099, 0.0, 10.113293], [10.501825, 1.487, 0.959802], [13.897318, 1.487, 5.488584], [2.813199, 1.487, 10.031055], [12.875669, 0.0, 0.958501], [1.801672, 0.0, 5.473663], [5.176076, 0.0, 10.016659], [5.559239, 1.487, 0.968633], [8.930031, 1.487, 5.525426], [12.309036, 1.487, 10.064146], [8.125246, 0.0, 1.157121], [11.509771, 0.0, 5.697892], [14.889875, 0.0, 10.234979], [0.819662, 1.487, 1.195072], [4.192762, 1.487, 5.760619], [7.568547, 1.487, 10.30977], [9.701121, 0.0, 3.394957], [13.081226, 0.0, 7.932044], [16.465751, 0.0, 12.472814], [2.560396, 1.487, 3.320166], [5.936181, 1.487, 7.869316], [9.309281, 1.487, 12.434864], [4.952867, 0.0, 3.613277], [8.32727, 0.0, 8.156273], [11.715328, 0.0, 12.671435], [12.28196, 1.487, 3.56579], [15.660966, 1.487, 8.10451], [4.569704, 1.487, 12.661302], [14.617897, 0.0, 3.516643], [3.528883, 0.0, 8.065119], [6.891007, 0.0, 12.611145], [7.315743, 1.487, 3.598881], [10.693679, 1.487, 8.141352], [14.089171, 1.487, 12.670133], [4.900035, 0.0, 0.011122], [8.258774, 0.0, 4.575954], [11.635878, 0.0, 9.120811], [18.024043, 1.487, 27.46637], [1.118774, 1.487, 4.524932], [4.493425, 1.487, 9.066958], [12.955118, 0.0, 4.509125], [16.332223, 0.0, 9.053982], [5.228907, 0.0, 13.618814], [5.635518, 1.487, 4.562978], [9.010169, 1.487, 9.105004], [12.407421, 1.487, 13.615867], [14.46897, 0.0, 1.718185], [3.379747, 0.0, 6.268691], [6.751192, 0.0, 10.813562], [7.219593, 1.487, 1.732707], [10.600041, 1.487, 6.274863], [13.98097, 1.487, 10.808659], [3.37775, 0.0, 2.816373], [6.749196, 0.0, 7.361245], [10.122026, 0.0, 11.91175], [10.610026, 1.487, 2.821277], [13.990956, 1.487, 7.355072], [2.90935, 1.487, 11.897229], [13.364243, 0.0, 14.60722], [16.770351, 0.0, 19.211524], [5.702297, 0.0, 23.81341], [6.168273, 1.487, 14.589571], [9.539324, 1.487, 19.211524], [12.929071, 1.487, 23.820046], [8.4806, 0.0, 14.572883], [11.858121, 0.0, 19.212674], [15.251217, 0.0, 23.820579], [15.692064, 1.487, 14.618966], [4.627094, 1.487, 19.212674], [8.015408, 1.487, 23.825562], [3.793876, 0.0, 14.809504], [7.17646, 0.0, 19.419521], [10.564109, 0.0, 24.033317], [11.014119, 1.487, 14.83877], [14.407487, 1.487, 19.419521], [17.797832, 1.487, 24.019619], [5.405301, 0.0, 17.04892], [8.79295, 0.0, 21.662716], [12.175533, 0.0, 26.272733], [12.633632, 1.487, 17.062618], [16.023976, 1.487, 21.662716], [19.417345, 1.487, 26.243467], [15.180246, 0.0, 17.261657], [18.573342, 0.0, 21.869563], [7.488809, 0.0, 26.509354], [7.954002, 1.487, 17.256675], [11.342315, 1.487, 21.869563], [14.7394, 1.487, 26.46327], [10.267113, 0.0, 17.268827], [13.661113, 0.0, 21.870713], [17.067221, 0.0, 26.475017], [17.502393, 1.487, 17.262191], [6.430085, 1.487, 21.870713], [9.801137, 1.487, 26.492665], [15.031047, 0.0, 13.660657], [3.97805, 0.0, 18.247153], [7.368565, 0.0, 22.852953], [7.840012, 1.487, 13.605039], [11.209077, 1.487, 18.247153], [14.602057, 1.487, 22.855963], [8.600845, 0.0, 18.229284], [11.991359, 0.0, 22.835084], [15.400416, 0.0, 27.421579], [15.829407, 1.487, 18.226274], [19.222386, 1.487, 22.835084], [8.129397, 1.487, 27.477198], [10.112177, 0.0, 15.407899], [13.509079, 0.0, 20.006473], [16.904926, 0.0, 24.612641], [17.353298, 1.487, 15.397607], [6.278051, 1.487, 20.006473], [9.665004, 1.487, 24.623073], [13.526538, 0.0, 16.469595], [16.922385, 0.0, 21.075763], [5.857232, 0.0, 25.674337], [6.304406, 1.487, 16.459164], [9.691358, 1.487, 21.075763], [13.078165, 1.487, 25.68463]]}}, "run_times": ["r²SCAN relaxation of a strained layer in the DFT code (20 atoms): 27 s on 16 vCPUs (Intel Xeon).", "r²SCAN bands and permittivity of a strained layer in the DFT code (20 atoms): 112 s on 16 vCPUs (AMD EPYC).", "r²SCAN, HSE06, dielectric-dependent hybrid and spin–orbit levels of a strained layer in the DFT code (20 atoms): 102 s on 16 vCPUs (AMD EPYC).", "r²SCAN relaxation of a strained layer in the DFT code (20 atoms): 57 s on 16 vCPUs (Intel Xeon).", "r²SCAN bands and permittivity of a strained layer in the DFT code (20 atoms): 24 s on 16 vCPUs (AMD EPYC).", "r²SCAN, HSE06, dielectric-dependent hybrid and spin–orbit levels of a strained layer in the DFT code (20 atoms): 30 s on 16 vCPUs (AMD EPYC).", "r²SCAN relaxation of the superlattice (120 atoms): 35 s on 16 vCPUs (AMD EPYC)."]}